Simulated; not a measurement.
{"formula": "ZnGeAsP", "space_group": "I2_12_12_1", "property": "Seebeck coefficient against doping and temperature", "of": {"carriers": "electrons"}, "method": {"name": "Boltzmann equation at a constant relaxation time, on r²SCAN's bands with spin–orbit coupling", "program": "The DFT code and BoltzTraP2 26.3.1"}, "notes": ["BoltzTraP2 interpolated the bands from 533 k-points that symmetry leaves distinct, and misses further points near the edges by about 1 meV.", "Each mass is that of one parabolic band with as many electrons and the same conductivity or Seebeck coefficient.", "The values without an axis are for grains of all orientations side by side.", "While one sign of carrier conducts, the coefficient depends on how the relaxation time changes with energy, and not on its length. The second set of values has scattering in proportion to the density of states, which in doped crystals missed measurements by more, nearly always falling short, and sometimes had the wrong sign.", "Doping only moves the Fermi level in the static crystal's bands, which is crude at 10²¹ per cm³. Phonon drag and polarons are left out, and whether the crystal can be so doped or so heated isn't calculated.", "The remaining notes are on the crystal's structure and ground state.", "The gap in r²SCAN is typically 20 to 30% too narrow, by our tests."], "caution": "Some of these results are doubtful; see the notes after them.", "values": {"net_doping_per_cm3": [1e+18, 1e+19, 1e+20, 1e+21], "seebeck_coefficient_microvolt_per_K": {"300 K": [-440, -258, -127, -49], "600 K": [-591, -396, -220, -93], "900 K": [-665, -474, -285, -128]}, "seebeck_coefficient_with_scattering_by_density_of_states_microvolt_per_K": {"300 K": [-331, -152, -39, -14], "600 K": [-461, -268, -108, -30], "900 K": [-540, -349, -168, -49]}, "seebeck_coefficient_by_axis_microvolt_per_K": {"a": {"300 K": [-441, -257, -125, -50], "600 K": [-589, -394, -219, -95], "900 K": [-666, -474, -286, -132]}, "b": {"300 K": [-441, -258, -124, -50], "600 K": [-588, -393, -218, -95], "900 K": [-665, -474, -285, -131]}, "c": {"300 K": [-439, -259, -133, -46], "600 K": [-595, -400, -224, -88], "900 K": [-665, -473, -283, -121]}}, "conductivity_over_relaxation_time_1e18_per_ohm_m_s": {"300 K": [0.11, 1.1, 11, 77], "600 K": [0.099, 0.99, 9.4, 73], "900 K": [0.086, 0.85, 8.2, 67]}, "conductivity_over_relaxation_time_by_axis_1e18_per_ohm_m_s": {"a": {"300 K": [0.12, 1.2, 11, 77], "600 K": [0.1, 1.0, 9.4, 74], "900 K": [0.086, 0.86, 8.3, 68]}, "b": {"300 K": [0.12, 1.1, 11, 75], "600 K": [0.1, 0.99, 9.3, 72], "900 K": [0.085, 0.84, 8.2, 67]}, "c": {"300 K": [0.11, 1.1, 10, 79], "600 K": [0.098, 0.98, 9.4, 74], "900 K": [0.086, 0.85, 8.2, 67]}}, "undoped_seebeck_coefficient_microvolt_per_K": {"600 K": -273, "900 K": -164}, "undoped_seebeck_coefficient_with_scattering_by_density_of_states_microvolt_per_K": {"600 K": -234, "900 K": -85}, "undoped_seebeck_coefficient_by_axis_microvolt_per_K": {"a": {"600 K": -274, "900 K": -169}, "b": {"600 K": -302, "900 K": -176}, "c": {"600 K": -245, "900 K": -149}}, "undoped_conductivity_over_relaxation_time_1e18_per_ohm_m_s": {"600 K": 0.0001, "900 K": 0.0095}, "undoped_conductivity_over_relaxation_time_by_axis_1e18_per_ohm_m_s": {"a": {"600 K": 0.0001, "900 K": 0.0095}, "b": {"600 K": 0.0001, "900 K": 0.0093}, "c": {"600 K": 0.0001, "900 K": 0.0096}}, "undoped_carriers_of_each_sign_per_cm3": {"600 K": 630000000000000.0, "900 K": 6.5e+16}, "fermi_level_above_the_conduction_band_bottom_eV": {"300 K": [-0.05, 0.01, 0.11, 0.29], "600 K": [-0.19, -0.07, 0.07, 0.28], "900 K": [-0.37, -0.19, 0.0, 0.25]}, "conductivity_mass_in_electron_masses": {"300 K": [0.25, 0.25, 0.27, 0.37], "600 K": [0.28, 0.29, 0.3, 0.38], "900 K": [0.33, 0.33, 0.34, 0.42]}, "seebeck_mass_in_electron_masses": {"300 K": [0.66, 0.72, 1.1, 1.6], "600 K": [1.1, 1.1, 1.2, 1.6], "900 K": [1.3, 1.3, 1.4, 1.6]}, "highest_power_factor_over_relaxation_time_1e10_W_per_m_K2_s": {"300 K": 20, "600 K": 64, "900 K": 110}, "doping_at_that_power_factor_per_cm3": {"300 K": 3e+20, "600 K": 7e+20, "900 K": 8e+20}, "seebeck_coefficient_at_that_power_factor_microvolt_per_K": {"300 K": -85, "600 K": -112, "900 K": -139}, "with_a_coefficient_of_at_least_100_microvolt_per_K": {"highest_power_factor_over_relaxation_time_1e10_W_per_m_K2_s": {"300 K": 19}, "doping_at_that_power_factor_per_cm3": {"300 K": 2e+20}, "seebeck_coefficient_at_that_power_factor_microvolt_per_K": {"300 K": -101}}, "gap_of_these_bands_eV": 1.14}, "structure": {"cell": {"a": 5.534, "b": 5.574, "c": 10.975}, "sites": [["Zn", "4c", 0, 0.25, 0.1166], ["Ge", "4c", 0, 0.25, 0.6223], ["As", "4a", 0.7533, 0, 0.25], ["P", "4b", 0.25, 0.992, 0]], "relaxed_in": "r²SCAN", "starting_structure": "a calculated one from the Materials Project"}, "ground_state": {"method": "r²SCAN", "program": "dft", "energy_above_hull_meV_per_atom": 7, "magnetic_order": "none"}, "notes_on_the_results": {"notes": ["The bands have a gap of 1.14 eV, against a gap of 1.19 eV without spin–orbit coupling.", "Within 0.3 eV of their bottom, the conduction bands have minima at the zone-boundary point k = (0.5, 0.5, 0) (2 valleys), at Γ (one valley, 0.03 eV higher), at the zone-boundary point k = (0.5, 0.5, 0) (2 valleys, 0.07 eV higher), at a point near k = (0.1, 0, 0.99) (2 valleys, 0.12 eV higher) and further off at other points. Here k is in the reciprocal axes of the conventional cell. Valleys with a barrier of under 15 meV between them count as one.", "The undoped values hang on the gap, and the coefficient above all on the assumption that electrons and holes have the same relaxation time. At 600 and 900 K they hold only for a perfect crystal, since a real one's defects can outnumber so few carriers. At 600 K the coefficient can be tens of μV/K off, since the sums count no state over 18 kT from the Fermi level. At 300 K the gap is too wide for the sums to give them.", "The highest power factor is sought among the dopings of 10¹⁷ to 10²¹ per cm³ that give the coefficient the carriers' own sign, and leave the Fermi level within 0.5 eV of the gap. At 300 K its coefficient is under 100 μV/K in size, so the carriers' own conduction of heat would leave a poor thermoelectric."], "on_the_method": {"known_error": "In our only tests with gaps over 1 eV in r²SCAN, on three oxides and TiCoSb, whose gaps reach 2.2 eV, it fell short of all 14 measured coefficients, typically by a third."}}, "run_times": {"this_property": ["r²SCAN+SOC single point with band energies, 4 runs (8 atoms, 72 k-points): from 19 s (bands at 48 k-points) to 69 s (bands at 258 k-points) on 16 vCPUs (AMD EPYC), summing to 2.9 min.", "BoltzTraP2, band interpolation and Boltzmann transport (8 atoms, 16 bands, 533 irreducible k-points): 20 s on 4 vCPUs (AMD EPYC).", "BoltzTraP2, band interpolation and search for valleys (8 atoms, 16 bands, 533 irreducible k-points): 20 s on 4 vCPUs (AMD EPYC).", "Together these used 49 vCPU-minutes."]}}